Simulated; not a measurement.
{"formula": "Au4GaSb", "space_group": "P-1", "property": "plasma frequency and Fermi velocity", "method": {"name": "r²SCAN", "program": "The DFT code and BoltzTraP2 26.3.1", "known_error": "In our tests on 28 metals, its plasma frequencies missed the measured ones by 13% in the median and were mostly too high, most of all in the magnets Fe and FeSn, at 1.7 and 2.6 times the measured."}, "notes": ["BoltzTraP2 interpolated the bands from 14258 irreducible k-points. The sums over the Fermi surface are at 300 K, without spin–orbit coupling. The plasma frequency is Drude's, unscreened. All electrons are taken to have one mean free path λ, which isn't calculated. Correlations that make electrons heavier are left out."], "values": {"plasma_frequency_eV": 6.99, "rms_fermi_velocity_1e5_m_per_s": 10.3, "resistivity_times_mean_free_path_1e-16_ohm_m2": 10.9, "lowest_plasma_frequency_eV": 6.46, "highest_plasma_frequency_eV": 7.46, "resistivity_times_mean_free_path_along_best_axis_1e-16_ohm_m2": 9.68, "resistivity_times_mean_free_path_along_worst_axis_1e-16_ohm_m2": 12.5}, "structure": {"cell": {"a": 4.054, "b": 4.236, "c": 7.433, "alpha": 103.91, "beta": 90.81, "gamma": 105.52}, "sites": [["Au", "2i", 0.2847, 0.4737, 0.8496], ["Au", "2i", 0.3531, 0.024, 0.316], ["Ga", "1a", 0, 0, 0], ["Sb", "1g", 0, 0.5, 0.5]], "relaxed_in": "r²SCAN", "starting_structure": "a calculated one from the Alexandria database"}, "ground_state": {"method": "r²SCAN", "program": "dft", "energy_above_hull_meV_per_atom": 81, "magnetic_order": "none"}, "notes_on_the_results": {"notes": ["The plasma frequency is 7.46 eV at 30° from a, 7.02 at 22° from the normal to the ac plane and 6.46 at 8° from [11−1], with a root mean square of 6.99. On their own k-mesh, these sums have 0.35 states per eV and atom at the Fermi level.", "The resistivity times λ is 9.68 × 10⁻¹⁶ Ω m² at 27° from the normal to the bc plane, 11.0 at 12° from the normal to the ac plane and 12.5 at 6° from [10−1], with a harmonic mean of 10.9."]}, "run_times": {"this_property": ["r²SCAN single point with band energies, 23 runs (6 atoms, 384 k-points): from 12 s (bands at 320 k-points) to 54 s (bands at 1,426 k-points) on 16 vCPUs (Intel Xeon), summing to 11 min.", "BoltzTraP2, band interpolation and Boltzmann transport, 3 runs (6 atoms, 6 bands): from 17 s (316 irreducible k-points) to 50 s (2,342 irreducible k-points) on 4 vCPUs (AMD EPYC), summing to 90 s.", "BoltzTraP2, band interpolation and Boltzmann transport, 2 runs (6 atoms, 6 bands): 1.9 min (6,918 irreducible k-points) and 12 min (14,258 irreducible k-points) on 32 vCPUs.", "Together these used 10 vCPU-hours."]}}